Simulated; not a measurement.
{"formula": "NaTl2GdF6", "space_group": "I4/m", "property": "relaxed structure and formation energy", "method": {"name": "r²SCAN", "program": "our DFT code", "known_error": "On oxides and halides in our tests, it missed measured formation enthalpies by 0.07 eV per atom and volumes by 1% on average. Its competing phases and elements may have used any of our builds. Put on one zero, their energies agreed within 0.13 meV per atom in nine of ten, but about one magnetic run in fifty ended in another state."}, "notes": ["A learned potential took the relaxation's first steps, and DFT finished it. No distortion of lower symmetry was looked for, except any that an order of spins or orbitals brings, so the crystal may be unstable against one.", "The values with spin–orbit coupling rest on a further run, with no atom moved and the spins started along c. All the others leave it out. In our tests on six compounds, our DFT code and VASP differed by 0.01 eV per atom on average in the coupling's effect on the formation energy.", "The hull is built from a list of measured and predicted phases of these elements, in the same method. Most of those were relaxed by a learned potential and then loosely by DFT, which in a few left the potential's cell as it was.", "Without spin–orbit coupling, which lowers free atoms of Tl, Pb, Bi and Po, the cohesive energy is too high.", "A label such as F1 counts that element's sites, in the structure's order.", "Our list of phases has no other structure of this formula, so none was compared.", "Without spin–orbit coupling, the gap in r²SCAN of a halide of Tl or Pb is typically about 10% too narrow.", "With spin–orbit coupling a gap in r²SCAN is usually too narrow, so it needn't be nearer the real one than the gap without.", "r²SCAN can choose the wrong magnetic order, or give one to a crystal that really has none."], "caution": "Some of these results are doubtful; see the notes after them.", "structure": {"cell": {"a": 6.219, "c": 9.008}, "sites": [["Na", "2a", 0, 0, 0], ["Tl", "4d", 0, 0.5, 0.25], ["Gd", "2b", 0, 0, 0.5], ["F", "4e", 0, 0, 0.254], ["F", "8h", 0.2013, 0.3059, 0]], "relaxed_in": "r²SCAN", "before_relaxation": {"source": "a calculated one, made by putting other elements into a structure from the Materials Project or the Crystallography Open Database and relaxing it with the learned potential PET-OMat", "space_group": "I4/m", "cell": {"a": 6.365, "c": 9.12}, "sites": [["Na", "2a", 0, 0, 0], ["Tl", "4d", 0, 0.5, 0.25], ["Gd", "2b", 0, 0, 0.5], ["F", "4e", 0, 0, 0.2555], ["F", "8h", 0.2043, 0.3101, 0]]}}, "values": {"formation_energy_eV_per_atom": -3.07, "energy_above_hull_meV_per_atom": 58, "cohesive_energy_eV_per_atom": 4.52, "band_gap_eV": 4.63, "gap_is_direct": false, "least_direct_gap_eV": 4.66, "density_g_per_cm3": 6.7, "volume_Å3_per_atom": 17.42, "magnetic_order": "ferromagnetic", "kind_of_order_is_decided_in_this_method": false, "net_moment_μB_per_formula_unit": 7.0, "formation_energy_with_spin_orbit_eV_per_atom": -3.03, "band_gap_with_spin_orbit_eV": 4.41, "dimensions_of_bonding": 3, "is_polar": false, "nearest_neighbours_Å": {"Gd–F": 2.22, "Na–F": 2.28, "Tl–F": 2.85}, "neighbours": {"Na": "6 F (4 at 2.28 and 2 at 2.29 Å) [NaF₆ octahedron]", "Tl": "8 F (4 at 2.85 and 4 at 3.11 Å) [4 more F at 3.48 Å]", "Gd": "6 F at 2.22 Å [GdF₆ octahedron]", "F1": "1 Gd at 2.22 Å, 1 Na at 2.29 Å and 4 Tl at 3.11 Å", "F2": "1 Gd at 2.22 Å, 1 Na at 2.28 Å and 2 Tl at 2.85 Å"}, "shortest_distances_of_other_pairs_Å": {"Na–Tl": 3.84, "Tl–Gd": 3.84}, "lowest_mixture_of_other_formulas": [{"formula": "NaGdF4", "space_group": "P3", "share_of_atoms": 0.6, "formation_energy_eV_per_atom": -3.957, "structure_is_by_analogy": true}, {"formula": "TlF", "space_group": "Pbcm", "share_of_atoms": 0.4, "formation_energy_eV_per_atom": -1.882, "structure_is_from": "the Materials Project"}], "energy_above_that_mixture_meV_per_atom": 58}, "notes_on_the_results": {"notes": ["The lowest orders that were compared lie within 1 meV per magnetic atom of each other, so in this method the crystal would order only below about 10 K, if at all, unless other pairs of spins couple more strongly.", "Through its 6 F, Na shares edges with 8 Tl, and corners with 6 Gd. Through its 8 F, Tl shares edges with 4 Na, 6 Tl and 4 Gd, and corners with 4 Tl. Through its 6 F, Gd shares edges with 8 Tl, and corners with 6 Na.", "The formation energy is relative to bcc Na, hcp Tl, ferromagnetic hcp Gd and F₂ molecules.", "The magnetic order is undecided, since the lowest states are too close to rank with confidence.", "The band gap is indirect, from the zone-boundary point k = (0, 0, 1) to the zone-boundary point k = (0.5, 0.5, 0). Both edges of the gap belong to the majority spin. The least direct gap within one spin lies at the zone-boundary point k = (0.5, 0.5, 0). Here k is in the reciprocal axes of the conventional cell."]}, "run_times": {"relaxation_and_ground_state": ["Our DFT code, r²SCAN single point, 5 runs (spin-polarised): from 9 s (10 atoms, 4×4×4 k-mesh, light settings) to 18 s (10 atoms, 6×6×6 k-mesh) on 4 vCPUs (Intel Xeon), summing to 69 s.", "Our DFT code, r²SCAN single point, 2 runs (20 atoms, spin-polarised): 4 s (32 k-points, light settings) and 14 s (108 k-points) on 16 vCPUs.", "Our DFT code, r²SCAN relaxation (10 atoms, 4×4×4 k-mesh, spin-polarised, 6 steps): 8 s on 16 vCPUs (Intel Xeon).", "Our DFT code, r²SCAN single point with band energies, 2 runs (10 atoms, 6×6×6 k-mesh, spin-polarised): 7 s (bands at 28 k-points) and 11 s (bands at 62 k-points) on 16 vCPUs (Intel Xeon).", "Our DFT code, r²SCAN single point with band energies (10 atoms, 4×4×4 k-mesh, bands at 10 k-points, spin-polarised): 11 s on 4 vCPUs (Intel Xeon).", "Our DFT code, r²SCAN+SOC single point with band energies, 2 runs (10 atoms, 4×4×4 k-mesh): 10 s (bands at 10 k-points) and 16 s (with a search for the band edges over many further k-points) on 16 vCPUs (Intel Xeon).", "Together these used 24 vCPU-minutes."]}}